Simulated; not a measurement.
{"formula": "V5Al2", "space_group": "C2/m", "property": "Bader charges", "method": {"name": "r²SCAN, with Bader's analysis of the density", "program": "our DFT code", "known_error": "In our tests on over 100 crystals, our DFT code's and VASP's mean charges of an element differed by 0.01 e in the median, and by about 0.3 e at most, in perchlorates, where our DFT code's match a calculation with all the electrons."}, "notes": ["Sites are numbered by element in the order of the structure's list, and are given only where an element's atoms differ by 0.05 e or more.", "A Bader charge is not an oxidation state: in a salt it's usually smaller, and in an alloy it also counts how the atoms share the space.", "Our own script averages the atoms' charges, and gives any maximum of the density on a bond between two like atoms of a non-metal or metalloid to those atoms.", "Electrons between the atoms, as in an electride, count as an atom's unless the density has a maximum there.", "The remaining notes are on the crystal's structure and ground state.", "r²SCAN can give a metal moments that are too large, or that the real one lacks, and can choose the wrong order."], "structure": {"cell": {"a": 9.171, "b": 3.224, "c": 6.75, "beta": 97.73}, "sites": [["V", "2a", 0, 0, 0], ["V", "4i", 0.1469, 0, 0.4209], ["V", "4i", 0.3057, 0, 0.8679], ["Al", "4i", 0.4182, 0, 0.284]], "relaxed_in": "r²SCAN", "starting_structure": "a calculated one from the Alexandria database"}, "values": {"mean_charges_e": {"V": 0.07, "Al": -0.18}, "charges_of_unlike_sites_e": {"V1": -0.03, "V2": 0.07, "V3": 0.12}, "mean_basin_volumes_Å3": {"V": 13.8, "Al": 14.9}}, "ground_state": {"method": "r²SCAN", "program": "our DFT code", "energy_above_hull_meV_per_atom": 88, "magnetic_order": "antiferromagnetic"}, "run_times": {"this_property": ["Our DFT code, r²SCAN single point with Bader charges (7 atoms, 960 k-points, spin-polarised): 75 s on 16 vCPUs (AMD EPYC)."]}}